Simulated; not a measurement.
{"formula": "CaCoGe2", "space_group": "Cmcm", "property": "optical response and colour of a metal", "method": {"name": "r²SCAN", "program": "dft", "known_error": "In our tests on 21 metals, its reflectance near 633 nm missed the measured one by 4 percentage points in the median, but by 19 to 28 in copper, TiN and AuAl₂, and in an earlier test by 38 in VN."}, "notes": ["The spectrum is that of independent particles, without local fields or spin–orbit coupling. The free electrons' damping isn't calculated, but taken as 0.1 eV. The transitions between bands are smeared by 0.1 eV, and their lifetimes, which would smooth peaks and dips, are left out.", "A reflectance is a flat surface's at normal incidence, and the colour is that of its mirror reflection in daylight. They and ε are means over polarisations. The film is free-standing and has that mean ε, and the sunlight is AM1.5G. The sphere is far smaller than the wavelength, and a value for a range is a mean over photon energy. The dip is the lowest clear local minimum from 390 to 750 nm, and its place is only rough.", "The lowest plasmon is taken as the first energy at which ε₁ rises through zero with an ε₂ under 2, or under 5 if that zero is sharp. The strongest peak of energy loss can lie far higher. Over 8 eV ε₁ often grazes zero, so the plasmon can be many eV wide, and another zero could have counted. Its energy hasn't been tested against measurement.", "The remaining notes are on the crystal's structure and ground state.", "r²SCAN puts the magnetic metals Cr, Fe and Co too low in energy beside many of their compounds, so one that has been made can seem unstable, most of all where that element is among its competing phases."], "caution": "The crystal's structure or ground state is in some doubt; see the notes after the results.", "values": {"unscreened_plasma_energy_of_free_electrons_eV": 4.04, "least_unscreened_plasma_energy_over_polarisations_eV": 3.1, "polarisation_of_plasmon_and_onset": "along a", "lowest_plasmon_eV": 16.19, "interband_onset_eV": null, "reflectance_percent": {"450 nm": 43, "550 nm": 40, "633 nm": 42, "650 nm": 43}, "permittivity_at_633_nm": {"ε1": 2.7, "ε2": 11}, "dip_in_reflectance": {"wavelength_nm": 550, "reflectance_percent": 40}, "interband_ε2": {"0.5 eV": 41, "0.75 eV": 24, "1 eV": 29, "1.25 eV": 22, "1.5 eV": 17, "2 eV": 12, "3 eV": 13, "5 eV": 9.3}, "colour_CIELAB": {"L*": 70, "a*": 2, "b*": -2, "C*": 3}, "sunlight_absorbed_by_an_opaque_piece_percent": 48, "daylight_through_a_10_nm_film_percent": 35, "width_of_hyperbolic_range_eV": 0.0, "absorption_of_a_small_sphere_in_water_um2_per_um3": {"400 to 700 nm": 16, "700 to 1350 nm": 7.6}, "mean_interband_ε2_from_800_to_2500_nm": 25}, "structure": {"cell": {"a": 3.893, "b": 10.792, "c": 6.68}, "sites": [["Ca", "4c", 0, 0.0592, 0.25], ["Co", "4c", 0, 0.7867, 0.25], ["Ge", "8f", 0, 0.3381, 0.0524]], "relaxed_in": "r²SCAN", "starting_structure": "a guess, made by putting other elements into a known structure and scaling its cell"}, "ground_state": {"method": "r²SCAN", "program": "dft", "energy_above_hull_meV_per_atom": 73, "magnetic_order": "none"}, "notes_on_the_results": {"notes": ["The free electrons' plasma energy is 4.04 eV (4.8 along a, 3.1 along b and 4.1 along c). The plasmon is given for light polarised along a, where the crystal conducts best. That polarisation's ε₁ first rises through zero at 1.67 eV, but with an ε₂ of 12 that is too damped to count as a plasmon. The lowest zero that is sharp, or has little loss, is the plasmon at 16.19 eV.", "Up to 8 eV, the mean ε₂ of the transitions between bands has a local peak of 11 at 5.6 eV. For light polarised along a, the ε₂ of the transitions between bands is already over 1 at 0.3 eV, the lowest energy that is looked at, so no onset is given. A clear window, in which it stays under 1 just above the plasmon, is looked for only where the plasmon lies under 5 eV.", "At 633 nm, by axis, ε is 5.5 + 14i along a, −1.2 + 9.0i along b and 3.7 + 11i along c. Depending on the polarisation, it reflects 43% along a, 43% along b and 39% along c, a contrast of 4 points.", "The absorption of a small sphere of it in water has no strong, clear peak between 0.5 and 5 eV, but rises to 47 μm² per μm³ by 5 eV. The sphere's plasmon needs ε₁ near −3.5 and a small ε₂.", "From 4.18 eV to 5.52 eV, ε₁ is negative for one polarisation and positive for another, and that is the widest of several such stretches. But to count as hyperbolic it has to be larger in size than ε₂ in both, and no such range is 0.05 eV wide. Within that stretch it comes nearest at 4.68 eV, where ε is 0.93 + 8.9i along a, 4.3 + 7.6i along b and −3.4 + 9.5i along c.", "The remaining notes are on the crystal's structure and ground state.", "Another structure of this formula, one built by analogy with a form of CaNiGe₂, in space group Cmcm too but with its atoms arranged differently, lies 29 meV per atom below the crystal."]}, "run_times": {"this_property": ["r²SCAN single point with independent-particle optics (8 atoms, 480 k-points, 240-point k-mesh for the optics, 119 bands, k·p interpolation between the k-points): 95 s on 4 vCPUs (AMD EPYC)."]}}